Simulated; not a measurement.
{"formula": "ScIrPtIn", "space_group": "I-4m2", "property": "Mössbauer parameters", "of": {"nucleus": "193Ir"}, "method": {"name": "r²SCAN", "program": "dft", "known_error": "These runs use's own PAW data, which differ from the ground state's."}, "notes": ["Spin–orbit coupling is left out, which can move the gradients at and beside Ir, Pt and In. In our tests it moved some heavy elements' by next to nothing, and Bi's in Bi₂Se₃ by over half."], "structure": {"cell": {"a": 4.281, "c": 7.365}, "sites": [["Sc", "2a", 0, 0, 0], ["Ir", "2c", 0, 0.5, 0.25], ["Pt", "2d", 0, 0.5, 0.75], ["In", "2b", 0, 0, 0.5]], "relaxed_in": "r²SCAN", "starting_structure": "a calculated one from the Alexandria database"}, "values": {"sites": {"Ir": {"isomer_shift_mm_per_s": -0.31, "quadrupole_splitting_mm_per_s": 1.18, "Vzz_1e21_V_per_m2": 7.65, "asymmetry": 0, "Vzz_axis": "along c"}}}, "ground_state": {"method": "r²SCAN", "program": "dft", "energy_above_hull_meV_per_atom": 15, "magnetic_order": "none"}, "notes_on_the_results": {"notes": ["The parameters are for atoms at rest. Velocities are for the γ ray of 73 keV. The splitting has the sign of eQVzz, for the ground level's tabulated quadrupole moment Q of +751 mb (Stone, IAEA, INDC(NDS)-0833, 2021).", "By Löwdin's projections in the DFT code, Ir's d orbitals hold 8.19 electrons, and dxy + dx²−y² − (dxz + dyz)/2 − dz² is −0.07, with z along the axis of Vzz. These counts move charge from anions to cations, so they compare only between sites with like neighbours, and to about 0.03 electron. A positive imbalance makes Vzz more positive, but uneven p orbitals, which aren't counted, often outweigh it.", "The isomer shift is against Ir metal, from the density at the nucleus by a straight line that is fitted to the measured shifts of 7 sites. So few sites make the known error itself unsure, and five of them are complex ions, which we calculated in salts of our own choice."]}, "run_times": {"this_property": ["r²SCAN single point with electric field gradients (4 atoms, 16,000 k-points): 4.4 min on 4 vCPUs (Intel Xeon).", "r²SCAN single point with electric field gradients on a coarser k-mesh as a check (4 atoms, 19×19×19 k-mesh): 84 s on 4 vCPUs (Intel Xeon).", "r²SCAN single point (4 atoms, 3,456 k-points): 33 s on 4 vCPUs (AMD EPYC).", "Together these used 25 vCPU-minutes."]}}